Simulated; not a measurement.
{"formula": "Y3GaS6", "space_group": "Cmc2_1", "property": "band gap under pressure", "method": {"name": "r²SCAN, from cells of slightly less and more volume with the shape and atoms relaxed, at 0 K", "program": "dft", "known_error": "In our tests of r²SCAN on nine mostly stiff crystals without moments, the gap's dE/d ln V was on average 1.0 eV from the measured one and its dE/dP 7 meV per GPa, though a soft crystal's error per GPa can be many times that."}, "notes": ["The remaining notes are on the crystal's structure and ground state.", "The gap in r²SCAN is typically 20 to 30% too narrow, by our tests."], "structure": {"cell": {"a": 10.694, "b": 13.287, "c": 6.451}, "sites": [["Y", "4a", 0, 0.0984, 0], ["Y", "8b", 0.185, 0.4002, 0.0875], ["Ga", "4a", 0, 0.2996, 0.6251], ["S", "4a", 0, 0.2832, 0.2758], ["S", "4a", 0, 0.459, 0.7691], ["S", "8b", 0.1626, 0.03, 0.2928], ["S", "8b", 0.1647, 0.2331, 0.8025]], "relaxed_in": "r²SCAN", "starting_structure": "a calculated one from the Materials Project"}, "values": {"gap_slope_with_pressure_meV_per_GPa": -30.1, "gap_slope_with_log_volume_eV": 2.08, "least_direct_gap_slope_with_log_volume_eV": 2.18, "hydrostatic_bulk_modulus_GPa": 68.9}, "ground_state": {"method": "r²SCAN", "program": "dft", "energy_above_hull_meV_per_atom": 0, "band_gap_eV": 2.5, "magnetic_order": "none"}, "notes_on_the_results": {"notes": ["With 2% less and more volume (steps of 0.02 in ln V), and the shape and atoms relaxed, the pressure changes by +1.44 and −1.32 GPa, which is a bulk modulus of 68.9 GPa. Each 1% of volume changes a by 0.29%, b by 0.42% and c by 0.29%.", "The r²SCAN gap changes by −43 meV when squeezed and by +40 meV when stretched, so dE/d ln V is 2.08 eV and dE/dP is −30.1 meV per GPa.", "The least direct gap changes by −45 meV when squeezed and by +42 meV when stretched, so its dE/d ln V is 2.18 eV and its dE/dP is −31.6 meV per GPa."]}, "run_times": {"this_property": ["r²SCAN relaxation in a fixed cell, 6 runs (20 atoms, 90 k-points): from 26 s (3 steps) to 42 s (5 steps) on 16 vCPUs (AMD EPYC), summing to 3.4 min.", "r²SCAN single point with band energies, 3 runs (20 atoms, 24 k-points, bands at 25 k-points): 10 to 13 s each on 16 vCPUs (AMD EPYC), summing to 35 s.", "Together these used 63 vCPU-minutes."]}}